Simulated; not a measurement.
{"formula": "Cs6Cl5", "space_group": "C2/m", "property": "refractive index and optical absorption", "method": {"name": "r²SCAN+rVV10 by independent particles, moved to HSE06's gap, without excitons, local fields, phonons or spin–orbit coupling", "program": "dft", "known_error": "We have no test on magnets, and in our tests on 54 other crystals with direct gaps over 1.2 eV, it missed the refractive index measured below the gap by 3% on average."}, "notes": ["In a magnet one shift for all transitions is crude, and those within an ion's own shell, which colour many such crystals, are missing.", "The onsets share the error of HSE06's gap. We have no test on such magnets, and in our tests on 44 magnetic insulators of 3d metals HSE06 missed the measured gap by 0.7 eV on average.", "The remaining notes are on the crystal's structure and ground state.", "r²SCAN+rVV10 can choose the wrong magnetic order, or give one to a crystal that really has none."], "caution": "Some of these results are doubtful; see the notes after them.", "values": {"refractive_index_at_long_wavelengths": 1.88, "electronic_permittivity": 3.54, "refractive_index_at_589_nm": 1.18, "refractive_index_at_589_nm_by_polarisation": {"at 29° from a": 1.11, "along b": 1.19, "at 49° from c": 1.26}, "birefringence_at_long_wavelengths": 0.035, "birefringence_at_589_nm": 0.148, "abbe_number": null, "onset_of_direct_absorption_at_1_per_μm_eV": 0.9, "onset_above_band_gap_eV": 0.19, "onset_of_direct_absorption_at_10_per_μm_eV": 0.98, "direct_absorption_at_589_nm_per_μm": 6.7, "efficiency_of_an_ideal_solar_cell_0.5_μm_thick_by_direct_absorption_percent": 16.7}, "structure": {"cell": {"a": 8.523, "b": 14.768, "c": 8.525, "beta": 109.48}, "sites": [["Cs", "4i", 0.2471, 0, 0.752], ["Cs", "8j", 0.2476, 0.1684, 0.2483], ["Cl", "2a", 0, 0, 0], ["Cl", "4g", 0, 0.3339, 0], ["Cl", "4h", 0, 0.1668, 0.5]], "relaxed_in": "r²SCAN+rVV10", "starting_structure": "a calculated one from the Alexandria database"}, "ground_state": {"method": "r²SCAN+rVV10", "program": "dft", "energy_above_hull_meV_per_atom": 53, "magnetic_order": "antiferromagnetic"}, "notes_on_the_results": {"notes": ["The least direct gap is 0.90 eV, as in HSE06. The band gap in HSE06 is 0.70 eV, and without phonons nothing is absorbed between the two.", "The transition across r²SCAN+rVV10's least direct gap is weak: its Kane energy 2|p|²/m is 0.47 eV, as a mean over polarisations. No transition at that point up to 3.0 eV higher has a mean Kane energy of 1 eV.", "The polarisations' onsets lie close together: their spread, from where one reaches 1 per μm to where all do, is 0.06 eV.", "Light of 589 nm lies above the direct gap, so the index there is the real part of a complex one, which we haven't tested and which can change fast with the wavelength. The mean index rises by 0.0700 from 656 to 486 nm, for an Abbe number of 2.6, which doesn't count, since the crystal absorbs at or near those wavelengths.", "The mean indices, the absorption, its onsets and the efficiency are from n and k averaged over the three principal polarisations, whose permittivities are the eigenvalues of the complex tensor. The electronic permittivity is the mean of those eigenvalues in the static limit, and so needn't be the mean index squared. At 589 nm the three polarisations have indices of 1.12, 1.19 and 1.25, and coefficients 4πk/λ of 6.7, 7.9 and 5.6 per μm. Where the polarisations differ much, a real film or powder can be far from their mean, depending on its grains' size and orientation.", "Sunlight (AM1.5G) offers 60.6 mA/cm² above the band gap of 0.70 eV, of which a film 500 nm thick on a mirror, with no reflection at its front, absorbs 43.4 by direct transitions. With only the radiative loss of a perfect absorber with that gap, a film's efficiency would be 16.7%.", "The remaining notes are on the crystal's structure and ground state.", "Each spin is spread over several atoms or lies between them. The spin density's absolute value adds up to 0.95 μB per formula unit, and the moments within atomic spheres, without their signs, to 0.11. The state that counts as parallel spins has a net moment of 1.00 μB per formula unit."]}, "run_times": {"this_property": ["HSE06 single point with band energies (22 atoms, 9 k-points, bands at 5 k-points, spin-polarised): 1.8 min on 32 vCPUs (Intel Xeon).", "r²SCAN+rVV10 single point with independent-particle optics (22 atoms, 48 k-points, 165 empty bands, k·p interpolation between the k-points, spin-polarised): 50 min on 16 vCPUs (Intel Xeon).", "r²SCAN+rVV10 single point with independent-particle optics (22 atoms, 48 k-points, 1 k-point for the optics, 41 empty bands, spin-polarised): 4.1 min on 4 vCPUs (Intel Xeon).", "Together these used 15 vCPU-hours."]}}